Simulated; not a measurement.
{"formula": "CaGeS2", "space_group": "Pmc2_1", "property": "Bader charges", "method": {"name": "r²SCAN, with Bader's analysis of the density", "program": "our DFT code", "known_error": "In our tests on over 100 crystals, our DFT code's and VASP's mean charges of an element differed by 0.01 e in the median, and by about 0.3 e at most, in perchlorates, where our DFT code's match a calculation with all the electrons."}, "notes": ["Sites are numbered by element in the order of the structure's list, and are given only where an element's atoms differ by 0.05 e or more.", "A Bader charge is not an oxidation state: in a salt it's usually smaller, and in an alloy it also counts how the atoms share the space.", "Our own script averages the atoms' charges, and gives any maximum of the density on a bond between two like atoms of a non-metal or metalloid to those atoms."], "values": {"mean_charges_e": {"Ca": 1.52, "Ge": 0.76, "S": -1.14}, "charges_of_unlike_sites_e": {"S1": -1.05, "S2": -1.23}, "mean_basin_volumes_Å3": {"Ca": 13.2, "Ge": 18.2, "S": 26.6}}, "structure": {"cell": {"a": 3.929, "b": 3.971, "c": 10.846}, "sites": [["Ca", "2a", 0, 0.1901, 0], ["Ge", "2b", 0.5, 0.3786, 0.2346], ["S", "2a", 0, 0.2402, 0.7252], ["S", "2b", 0.5, 0.3097, 0.4454]], "relaxed_in": "r²SCAN", "starting_structure": "a calculated one from the Open Quantum Materials Database"}, "ground_state": {"method": "r²SCAN", "program": "our DFT code", "energy_above_hull_meV_per_atom": 87, "magnetic_order": "none"}, "notes_on_the_results": {"notes": ["The remaining notes are on the crystal's structure and ground state.", "At its size, the gap in r²SCAN is typically 20 to 40% too narrow, by our tests, and can be under half the real one."]}, "run_times": {"this_property": ["Our DFT code, r²SCAN single point with Bader charges (8 atoms, 240 k-points): 13 s on 4 vCPUs (AMD EPYC)."]}}